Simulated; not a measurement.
{"formula": "Rb3Ta2AsS11", "space_group": "Cc", "property": "a calculation that gave no result", "of": "relaxed structure and ground state", "method": {"name": "LAK", "program": "VASP 6.6.1", "in_general": "The crystal is relaxed with density functional theory in VASP, a plane-wave PAW code, using LAK, a meta-GGA functional, with spin. DFT starts from a learned potential's guess (PET-MAD or PET-OMat) where that lies near the starting structure, and from the starting structure too where the guess goes far. A few collinear magnetic orders are tried wherever a moment survives, and the relaxation keeps the starting symmetry unless such an order lowers it. All this is at 0 K, for perfectly ordered crystals, without zero-point energy, spin–orbit coupling, a Hubbard U or long-range dispersion forces. VASP gives the energies, forces and stresses, and our own optimiser moves the atoms and the cell, with the stress corrected for the finite cutoff."}, "notes": ["Its times may leave out other runs that it had begun."], "structure": {"relaxed_in": null, "starting_structure": "a measured one from the Crystallography Open Database", "before_relaxation": {"space_group": "Cc", "cell": {"a": 14.44, "b": 12.801, "c": 9.569, "beta": 99.29}, "sites": [["Rb", "4a", 0, 0.0663, 0], ["Rb", "4a", 0.1193, 0.4194, 0.7569], ["Rb", "4a", 0.2507, 0.0773, 0.6703], ["Ta", "4a", 0.2014, 0.2295, 0.277], ["Ta", "4a", 0.3872, 0.2915, 0.0916], ["As", "4a", 0.4683, 0.1561, 0.8298], ["S", "4a", 0.0332, 0.1669, 0.6801], ["S", "4a", 0.0978, 0.3037, 0.073], ["S", "4a", 0.1197, 0.3425, 0.4296], ["S", "4a", 0.1335, 0.0831, 0.33], ["S", "4a", 0.2045, 0.2077, 0.0213], ["S", "4a", 0.3, 0.4543, 0.0349], ["S", "4a", 0.306, 0.4042, 0.241], ["S", "4a", 0.3334, 0.2501, 0.4741], ["S", "4a", 0.3675, 0.1667, 0.303], ["S", "4a", 0.4019, 0.3134, 0.838], ["S", "4a", 0.4046, 0.1026, 0.0206]]}}, "notes_on_the_results": {"notes": ["The electrons did not reach self-consistency."]}, "run_times": {"this_calculation": ["The learned potential PET-MAD, first guess at the structure, which DFT may not use (34 atoms): 19 s on 4 vCPUs (AMD EPYC).", "VASP, LAK single point, with its SCF unconverged, 2 runs (34 atoms, 9 k-points, spin-polarised, light settings): 20 to 21 min each on 16 vCPUs (AMD EPYC).", "VASP, check of an input that wasn't run, unfinished: 2 s on 16 vCPUs (AMD EPYC).", "Together these used 11 vCPU-hours."]}}